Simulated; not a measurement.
{"formula": "ScAlB3", "space_group": "Cmcm", "property": "relaxed structure and formation energy", "method": {"name": "r²SCAN", "program": "dft", "known_error": "On alloys and other crystals with few anions or none in our tests, it missed measured formation enthalpies by 0.05 eV per atom and volumes by 1.5% on average. Its competing phases and elements may have used any of our builds. Put on one zero, their energies agreed within 0.13 meV per atom in nine of ten, but about one magnetic run in fifty ended in another state."}, "notes": ["A learned potential took the relaxation's first steps, and DFT finished it. No distortion of lower symmetry was looked for, except any that an order of spins or orbitals brings, so the crystal may be unstable against one.", "The hull is built from a list of measured and predicted phases of these elements, in the same method. Most of those were relaxed by a learned potential and then loosely by DFT, which in a few left the potential's cell as it was.", "In our tests the cohesive energies of 22 transition metals missed by 0.4 eV per atom on average, and a compound carries its elements' errors in proportion.", "The states at the Fermi level are averaged over about 0.1 eV.", "A label such as B1 counts that element's sites, in the structure's order.", "The formation energy is relative to hcp Sc (ferromagnetic in r²SCAN, unlike the real metal; the moments lower that metal by about 40 meV per Sc atom), fcc Al and α-rhombohedral B.", "Our list of phases has no other structure of this formula, so none was compared."], "values": {"formation_energy_eV_per_atom": -0.594, "energy_above_hull_meV_per_atom": 30, "cohesive_energy_eV_per_atom": 5.83, "band_gap_eV": 0.0, "states_at_fermi_level_per_eV_per_atom": 0.21, "unenhanced_sommerfeld_coefficient_mJ_per_K2_per_mol_of_atoms": 0.49, "density_g_per_cm3": 3.5, "volume_Å3_per_atom": 9.9, "magnetic_order": "none", "dimensions_of_bonding": 3, "is_polar": false, "nearest_neighbours_Å": {"B–B": 1.8, "Al–B": 2.2, "Sc–B": 2.5}, "neighbours": {"Sc": "12 B (6 at 2.50, 4 at 2.51 and 2 at 2.52 Å), 2 Al at 2.84 Å and 6 Sc (4 at 3.13 and 2 at 3.47 Å)", "Al": "7 B (1 at 2.20, 2 at 2.28 and 4 at 2.40 Å) and 2 Sc at 2.84 Å", "B1": "3 B (1 at 1.81 and 2 at 1.82 Å), 2 Al at 2.28 Å and 4 Sc at 2.50 Å", "B2": "3 B (2 at 1.80 and 1 at 1.81 Å) and 6 Sc (2 at 2.50 and 4 at 2.51 Å)", "B3": "2 B at 1.82 Å (118° apart), 5 Al (1 at 2.20 and 4 at 2.40 Å) and 2 Sc at 2.52 Å"}, "shortest_distances_of_other_pairs_Å": {"Al–Al": 2.86}, "lowest_mixture_of_other_formulas": [{"formula": "Sc2AlB6", "space_group": "Pbam", "share_of_atoms": 0.9, "formation_energy_eV_per_atom": -0.693, "structure_is_from": "OQMD"}, {"formula": "Al", "share_of_atoms": 0.1}], "energy_above_that_mixture_meV_per_atom": 30}, "structure": {"cell": {"a": 3.471, "b": 18.224, "c": 3.129}, "sites": [["Sc", "4c", 0, 0.0744, 0.25], ["Al", "4c", 0, 0.7953, 0.25], ["B", "4c", 0, 0.3765, 0.25], ["B", "4c", 0, 0.4758, 0.25], ["B", "4c", 0, 0.6749, 0.25]], "relaxed_in": "r²SCAN", "before_relaxation": {"source": "a calculated one from the Alexandria database", "space_group": "Cmcm", "cell": {"a": 3.475, "b": 18.255, "c": 3.137}, "sites": [["Sc", "4c", 0, 0.0741, 0.25], ["Al", "4c", 0, 0.7952, 0.25], ["B", "4c", 0, 0.3766, 0.25], ["B", "4c", 0, 0.4757, 0.25], ["B", "4c", 0, 0.6745, 0.25]]}}, "notes_on_the_results": {"notes": ["The relaxed crystal is itself among the listed phases, one from Alexandria.", "No moments survive from a start with parallel spins."]}, "run_times": {"relaxation_and_ground_state": ["The learned potential PET-MAD, first guess at the structure, which DFT may not use (10 atoms): 17 s on 4 vCPUs (AMD EPYC).", "r²SCAN single point, 4 runs (10 atoms): from 7 s (96 k-points, spin-polarised) to 12 s (880 k-points) on 4 vCPUs (AMD EPYC), summing to 36 s.", "r²SCAN relaxation (10 atoms, 360 k-points, 6 steps): 11 s on 16 vCPUs (AMD EPYC).", "r²SCAN single point with band energies (10 atoms, 528 k-points, bands at 376 k-points): 6 s on 16 vCPUs (AMD EPYC).", "Together these used 8.1 vCPU-minutes."]}}